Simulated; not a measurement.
{"material": "amorphous SiO₂/largely crystalline HfO₂ with an oxide layer of 50% Sn and 50% Zr", "family": "dipole layers between amorphous silica and largely crystalline hafnia", "design": {"dopant": "Zr", "codopant": "Sn", "share": 50}, "added_cations_1e14_per_cm2": {"Sn": 3.63, "Zr": 3.63}, "method": "Learned potentials made this structure. NEP89 quenched the two films, and PET-MAD relaxed them, and then, with every mass set to 25 u, melted the middle of the stack at 5000 K, held it at 3200 K for 4.5 ps, cooled it to 1400 K in 9 ps and then to 100 K, and relaxed it. r²SCAN at 500 eV (PAW, Γ point, dipole correction) then relaxed it for up to 12 steps, towards 0.12 eV/Å. Atoms tagged 0 stayed where the potentials put them, and those tagged 2 moved as one body. The undoped stacks' and crystalline oxides' values were calculated beforehand in the DFT code, with the same PAW files. A threshold shift is the vacuum step of a blank, which is the same stack with a layer of HfO₂, less this stack's.", "check_against_measurements": "This method missed its check: for six elements, differences between mean shifts were 0.32 V off, where 0.25 was allowed and predicting no change gives 0.44. That supports a large change's direction, and not its size. The other quantities are unchecked. No measured shift was compared for Sn. No measured shift was compared for Zr.", "limits": "There is no silicon channel, gate metal or fixed charge, and the layer was put at the interface by hand. The potentials have no explicit long-range electrostatics. PET-MAD's energies favour large dipoles more than r²SCAN's do, so it probably exaggerates differences between layers. The slab's free faces can set its gap. The melt's height is fixed by an assumed volume for each oxide, which the added thickness mostly repeats.", "note": "This is one small glass. Its step scatters from glass to glass by 0.6 to 1.2 V, depending on the layer, so only the mean of many is a prediction. A state's shares are as the DFT code divides it among the atoms, and another division would give other shares.", "zero_of_the_shifts": "The blank only adds HfO₂ to HfO₂, which should shift nothing, yet its vacuum step lies 0.26 ± 0.05 V from that of the stack with no layer, for an unknown cause. So the zero of these shifts is unsure by about that much, and those from the blank were mostly more negative than the measured ones. This layer's mean shift is negative from the blank and positive from the stack with no layer, so the calculation doesn't show which way it moves a threshold.", "threshold_shift_of_all_cells_V": {"mean": -0.092, "standard_error": 0.066, "cells": 121, "mean_from_the_stack_with_no_layer": 0.193}, "r2SCAN": {"vacuum_step_hafnia_less_silica_eV": -0.762, "slab_gap_eV": 2.737, "highest_filled_state_shares": {"O": 0.95, "Si": 0.0, "Hf": 0.04, "Sn": 0.0, "Zr": 0.01}, "lowest_empty_state_shares": {"O": 0.58, "Si": 0.05, "Hf": 0.01, "Sn": 0.36, "Zr": 0.0}, "threshold_shift_V": -0.661, "largest_force_left_eV_per_angstrom": 0.026, "dopants": {"Sn": {"effective_coordination_number": 4.62, "oxygen_bond_angstrom": 2.0, "share_of_its_oxygens_on_Si": 0.59, "share_of_its_oxygens_on_Hf": 0.47}, "Zr": {"effective_coordination_number": 5.65, "oxygen_bond_angstrom": 2.097, "share_of_its_oxygens_on_Si": 0.25, "share_of_its_oxygens_on_Hf": 0.9}}, "Si_O_Si_bridges": 38, "oxygens_on_one_Si": 20, "O_O_bonds": 0}, "structure_from_the_learned_potentials": {"cell_angstrom": [10.5, 10.5, 29.0], "elements": "O O Si O O O O O O Si Si O Si Si Si O O O Si O O O Si O O O Si Si O O Si O O O Si O Si O O Si O O O O O Si O Si O Si Si O O Si Si Si O O O O O Si O O O O Si Si O O O O Hf Hf O Hf O O Hf O Hf O O Hf Hf O Hf O Hf O O O O O O Hf O O O O O Hf O Hf O O Hf Hf O O Hf O O O O O O O O O Hf O O O O Hf O O Hf Hf Hf O O Hf O Hf Hf O O O O O Hf O O O O Sn O O O Zr O Sn O O O O Zr O O Zr Zr Sn O O O Sn", "tags": "100001000111110101000100000111101001000111011101100111001001000100101010111212121111222121222211111122111121212122212122121122121111222222221122111111111111111111111111", "positions_angstrom": [[5.186, 4.23, 10.065], [2.27, 1.735, 8.285], [4.449, 5.534, 6.088], [8.019, 7.15, 5.095], [8.524, 3.012, 6.319], [0.466, 5.112, 10.773], [5.318, 6.712, 5.347], [0.569, 9.319, 8.535], [6.514, 10.289, 7.585], [2.973, 0.777, 9.443], [7.228, 1.836, 15.533], [5.933, 8.663, 9.72], [1.173, 3.906, 15.521], [1.339, 10.211, 12.044], [6.81, 8.898, 8.403], [10.04, 5.718, 13.239], [5.598, 1.404, 5.722], [8.338, 9.052, 9.01], [6.651, 0.181, 5.987], [6.735, 7.722, 7.293], [9.37, 0.597, 7.739], [10.358, 9.599, 11.761], [8.494, 4.187, 7.432], [1.124, 5.967, 8.21], [9.398, 8.479, 6.786], [2.342, 7.92, 7.064], [1.857, 1.486, 6.697], [9.695, 5.687, 11.65], [4.378, 1.411, 9.948], [4.068, 5.195, 12.227], [9.291, 6.637, 14.413], [7.057, 4.287, 8.132], [7.847, 5.926, 14.541], [2.818, 5.676, 5.993], [5.484, 4.293, 8.477], [3.045, 3.008, 11.817], [4.62, 2.615, 6.22], [8.17, 0.663, 5.55], [8.886, 5.684, 7.016], [6.159, 9.03, 11.304], [2.654, 6.914, 14.105], [7.692, 8.952, 11.778], [1.88, 10.378, 6.465], [5.119, 8.073, 12.084], [10.13, 2.231, 11.282], [1.607, 5.75, 9.762], [4.791, 5.529, 7.683], [3.787, 4.208, 10.933], [5.787, 0.066, 11.574], [1.972, 9.331, 7.699], [1.638, 6.504, 6.744], [8.45, 4.721, 11.266], [2.426, 4.731, 16.129], [9.196, 8.51, 12.103], [9.27, 1.555, 6.415], [6.573, 7.714, 5.673], [2.286, 6.994, 10.561], [0.367, 1.914, 6.138], [4.869, 4.063, 5.488], [1.578, 0.873, 18.018], [4.868, 2.918, 7.821], [9.285, 6.987, 6.133], [3.149, 9.836, 8.691], [4.435, 3.011, 18.469], [9.59, 3.572, 8.46], [6.321, 9.27, 5.2], [5.717, 1.532, 10.916], [9.541, 9.507, 8.042], [1.989, 0.441, 10.721], [3.066, 2.214, 5.9], [2.73, 4.582, 9.768], [0.346, 6.641, 5.742], [6.222, 1.927, 18.662], [10.086, 1.563, 17.186], [3.301, 5.795, 20.194], [3.149, 0.762, 22.368], [6.315, 0.741, 20.286], [8.399, 9.853, 21.889], [8.822, 9.933, 19.404], [6.647, 7.448, 23.902], [2.456, 8.983, 14.958], [10.161, 0.844, 20.285], [9.961, 6.906, 15.869], [9.804, 5.407, 17.87], [10.148, 6.009, 22.379], [3.145, 4.635, 23.853], [8.402, 3.345, 23.475], [8.834, 1.754, 15.637], [4.9, 8.596, 23.473], [6.817, 3.516, 19.776], [1.4, 7.125, 22.087], [4.897, 1.88, 22.082], [4.899, 7.128, 22.084], [3.146, 9.886, 23.836], [3.358, 0.655, 20.283], [8.786, 3.287, 20.072], [2.911, 8.748, 19.752], [6.752, 2.806, 16.816], [8.97, 7.416, 18.276], [8.25, 1.382, 18.694], [10.147, 7.448, 23.902], [3.149, 6.008, 22.379], [5.14, 5.071, 14.987], [2.886, 7.09, 18.683], [9.878, 3.228, 18.336], [9.484, 10.101, 17.486], [6.648, 6.012, 22.376], [4.916, 4.742, 19.598], [10.152, 2.195, 23.896], [1.372, 3.845, 13.907], [8.399, 8.599, 23.474], [3.92, 2.452, 15.137], [8.404, 4.604, 21.896], [1.403, 1.879, 22.077], [1.394, 9.851, 21.889], [4.877, 8.306, 18.25], [6.651, 9.891, 23.845], [0.214, 8.958, 19.285], [4.904, 9.852, 21.89], [10.153, 4.637, 23.853], [0.119, 8.309, 17.204], [3.149, 2.192, 23.902], [7.047, 8.959, 19.478], [6.899, 8.148, 16.588], [4.894, 4.601, 21.896], [4.898, 3.344, 23.477], [6.445, 0.452, 15.533], [6.649, 4.638, 23.847], [4.711, 3.451, 13.712], [5.44, 9.412, 16.449], [6.969, 7.25, 18.344], [4.954, 0.428, 17.963], [8.397, 7.128, 22.085], [10.151, 0.76, 22.369], [6.649, 2.198, 23.898], [1.399, 8.595, 23.474], [6.649, 0.762, 22.37], [3.151, 7.445, 23.905], [10.148, 9.889, 23.844], [8.4, 1.879, 22.082], [1.304, 0.874, 13.176], [6.305, 6.113, 20.006], [1.401, 3.344, 23.475], [1.399, 4.6, 21.894], [9.231, 8.097, 13.67], [0.729, 9.427, 15.637], [4.381, 5.843, 17.791], [6.982, 4.67, 15.75], [7.108, 1.956, 10.145], [4.469, 8.095, 15.309], [2.318, 9.079, 12.743], [3.362, 7.231, 12.25], [7.663, 5.357, 17.459], [1.155, 2.665, 12.398], [10.254, 4.397, 16.084], [3.468, 10.435, 15.913], [2.369, 7.772, 16.72], [6.742, 3.029, 14.425], [3.222, 1.684, 16.898], [9.483, 7.208, 11.166], [5.484, 2.553, 12.143], [4.881, 9.726, 19.763], [1.533, 10.379, 19.799], [8.734, 3.081, 10.218], [9.542, 5.092, 19.857], [0.965, 6.496, 18.28], [1.319, 2.371, 16.145], [3.667, 6.247, 15.805]]}, "structure_after_r2SCAN": {"cell_angstrom": [10.5, 10.5, 29.0], "elements": "O O Si O O O O O O Si Si O Si Si Si O O O Si O O O Si O O O Si Si O O Si O O O Si O Si O O Si O O O O O Si O Si O Si Si O O Si Si Si O O O O O Si O O O O Si Si O O O O Hf Hf O Hf O O Hf O Hf O O Hf Hf O Hf O Hf O O O O O O Hf O O O O O Hf O Hf O O Hf Hf O O Hf O O O O O O O O O Hf O O O O Hf O O Hf Hf Hf O O Hf O Hf Hf O O O O O Hf O O O O Sn O O O Zr O Sn O O O O Zr O O Zr Zr Sn O O O Sn", "tags": "100001000111110101000100000111101001000111011101100111001001000100101010111212121111222121222211111122111121212122212122121122121111222222221122111111111111111111111111", "positions_angstrom": [[5.184, 4.257, 10.049], [2.27, 1.735, 8.285], [4.449, 5.534, 6.088], [8.019, 7.15, 5.095], [8.524, 3.012, 6.319], [0.445, 5.134, 10.731], [5.318, 6.712, 5.347], [0.569, 9.319, 8.535], [6.514, 10.289, 7.585], [2.999, 0.792, 9.41], [7.232, 2.041, 15.256], [5.897, 8.692, 9.692], [1.118, 4.125, 15.335], [1.306, 10.27, 11.919], [6.81, 8.898, 8.403], [10.003, 5.829, 13.137], [5.598, 1.404, 5.722], [8.335, 9.051, 9.001], [6.651, 0.181, 5.987], [6.735, 7.722, 7.293], [9.37, 0.597, 7.739], [10.346, 9.67, 11.553], [8.494, 4.187, 7.432], [1.124, 5.967, 8.21], [9.398, 8.479, 6.786], [2.342, 7.92, 7.064], [1.857, 1.486, 6.697], [9.661, 5.745, 11.558], [4.409, 1.407, 9.886], [4.028, 5.233, 12.143], [9.258, 6.797, 14.26], [7.057, 4.287, 8.132], [7.78, 6.152, 14.327], [2.818, 5.676, 5.993], [5.484, 4.293, 8.477], [3.028, 3.014, 11.734], [4.62, 2.615, 6.22], [8.17, 0.663, 5.55], [8.886, 5.684, 7.016], [6.134, 9.062, 11.275], [2.544, 7.0, 13.954], [7.683, 9.03, 11.669], [1.88, 10.378, 6.465], [5.137, 8.073, 12.051], [10.112, 2.264, 11.271], [1.599, 5.758, 9.746], [4.791, 5.529, 7.683], [3.766, 4.214, 10.874], [5.736, 0.088, 11.575], [1.972, 9.331, 7.699], [1.638, 6.504, 6.744], [8.42, 4.767, 11.185], [2.36, 4.945, 15.97], [9.194, 8.586, 11.933], [9.27, 1.555, 6.415], [6.573, 7.714, 5.673], [2.264, 7.024, 10.496], [0.367, 1.914, 6.138], [4.869, 4.063, 5.488], [1.477, 1.043, 17.738], [4.868, 2.918, 7.821], [9.285, 6.987, 6.133], [3.149, 9.836, 8.691], [4.383, 3.245, 18.188], [9.59, 3.572, 8.46], [6.321, 9.27, 5.2], [5.72, 1.538, 10.879], [9.541, 9.507, 8.042], [1.976, 0.547, 10.653], [3.066, 2.214, 5.9], [2.72, 4.593, 9.711], [0.346, 6.641, 5.742], [6.177, 2.177, 18.373], [10.009, 1.776, 16.968], [3.239, 6.034, 19.922], [3.081, 1.021, 22.074], [6.261, 0.993, 19.996], [8.331, 10.112, 21.595], [8.716, 10.187, 19.178], [6.58, 7.707, 23.608], [2.38, 9.175, 14.769], [10.088, 1.125, 19.995], [9.883, 7.089, 15.725], [9.741, 5.654, 17.64], [10.08, 6.268, 22.085], [3.077, 4.894, 23.559], [8.334, 3.604, 23.182], [8.834, 1.944, 15.356], [4.832, 8.855, 23.179], [6.764, 3.757, 19.498], [1.332, 7.384, 21.793], [4.829, 2.139, 21.788], [4.831, 7.386, 21.79], [3.079, 10.145, 23.542], [3.284, 0.918, 19.969], [8.729, 3.544, 19.825], [2.84, 9.002, 19.471], [6.767, 3.016, 16.546], [8.868, 7.66, 18.049], [8.184, 1.604, 18.4], [10.079, 7.706, 23.608], [3.081, 6.268, 22.085], [5.106, 5.251, 14.824], [2.81, 7.329, 18.443], [9.794, 3.478, 18.082], [9.378, 10.318, 17.245], [6.58, 6.271, 22.082], [4.861, 4.973, 19.346], [10.085, 2.454, 23.602], [1.348, 4.019, 13.723], [8.331, 8.858, 23.18], [3.87, 2.647, 14.973], [8.336, 4.863, 21.602], [1.335, 2.138, 21.783], [1.326, 10.11, 21.595], [4.808, 8.57, 17.957], [6.583, 10.15, 23.551], [0.099, 9.212, 19.072], [4.836, 10.111, 21.596], [10.086, 4.896, 23.56], [0.009, 8.559, 17.007], [3.081, 2.451, 23.608], [6.944, 9.198, 19.22], [6.836, 8.381, 16.307], [4.826, 4.86, 21.603], [4.83, 3.604, 23.184], [6.405, 0.682, 15.232], [6.581, 4.897, 23.553], [4.72, 3.602, 13.573], [5.38, 9.633, 16.146], [6.869, 7.498, 18.076], [4.924, 0.673, 17.67], [8.329, 7.387, 21.791], [10.083, 1.019, 22.075], [6.581, 2.457, 23.604], [1.331, 8.854, 23.18], [6.581, 1.021, 22.077], [3.083, 7.704, 23.611], [10.08, 10.148, 23.55], [8.332, 2.138, 21.789], [1.274, 0.889, 13.101], [6.24, 6.348, 19.745], [1.334, 3.603, 23.181], [1.331, 4.859, 21.6], [9.283, 8.24, 13.503], [0.648, 9.615, 15.418], [4.361, 6.096, 17.555], [6.961, 4.88, 15.532], [7.122, 1.931, 10.111], [4.401, 8.283, 15.03], [2.302, 9.144, 12.567], [3.341, 7.286, 12.171], [7.585, 5.592, 17.239], [1.16, 2.694, 12.349], [10.181, 4.626, 15.835], [3.389, 10.635, 15.681], [2.325, 7.978, 16.496], [6.762, 3.256, 14.173], [3.154, 1.883, 16.706], [9.45, 7.255, 11.028], [5.457, 2.607, 12.042], [4.819, 9.984, 19.473], [1.458, 10.616, 19.539], [8.719, 3.091, 10.208], [9.522, 5.341, 19.625], [0.884, 6.764, 18.075], [1.253, 2.595, 15.944], [3.628, 6.437, 15.617]]}, "run_times": ["melt and quench of 2 cells with the learned potential PET-MAD, 64 runs (168 atoms): 2,034 to 7,077 s each on 4 vCPUs (AMD EPYC, Intel Xeon).", "r²SCAN relaxation, 127 runs (168 atoms): 129 to 1,223 s each on 16 vCPUs (AMD EPYC, Intel Xeon).", "HSE06 single point, 4 runs (168 atoms): 592 to 696 s each on 16 vCPUs (AMD EPYC, Intel Xeon)."]}